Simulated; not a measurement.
{"formula": "Ba6Pd2AgAu", "space_group": "R3", "property": "orbital make-up of the electronic states", "method": {"name": "r²SCAN, with Löwdin's projections of the states", "program": "our DFT code", "known_error": "In our tests on 61 crystals, our DFT code and VASP agreed within 0.05 eV on a centre and 1 point on a share nine times in ten, but another choice of orbitals often changes a share by 10 to 60% of itself, and typically moves a centre by 0.1 eV, or by 0.3 for an early metal's d and 0.7 for a metal's p."}, "notes": ["Our DFT code projects the states on free atoms' orbitals, made orthogonal by Löwdin's method, and our own script averages over energy, so counts and shares are approximate.", "A shell's centre is the mean energy of the middle 80% of its filled states, over all its element's atoms, and its marks are the means around their 10% and 90% points. Its count includes its share of the bonds, so a formally empty shell has one too.", "Energies are from the Fermi level, and states are counted down to −12 eV, or −17 for Ba 5p. A shell may have gaps between its marks, so its centre is a mean and needn't be a level. Weight in a distant band can pull a mark far out, and the centre too.", "Densities of states are of both spins, and are converged to about 5%, except beside narrow peaks and in dips. Those at the Fermi level are averaged over about 0.1 eV, so beside a steep edge they take in its tail.", "The rest of the states lies in shells that aren't named, such as most elements' outer s, or in no orbital, as between the atoms. Most metals' empty p shells aren't projected on, so their neighbours' counts and shares take in part of that weight.", "The empty d shell of Ba is projected on for the shares, and not for the counts.", "The d shell of Ba is wide enough to take in part of the neighbours' states, so its weight at the Fermi level can be too high.", "These states are calculated without spin–orbit coupling, which would split Au 5d and Ba 5p."], "values": {"filled_shells": {"Ba 5p": {"electrons_per_atom": 6.0, "centre_eV": -14.32, "lower_mark_eV": -14.5, "upper_mark_eV": -14.2}, "Pd 4d": {"electrons_per_atom": 9.7, "centre_eV": -2.75, "lower_mark_eV": -2.9, "upper_mark_eV": -2.6}, "Ag 4d": {"electrons_per_atom": 9.9, "centre_eV": -5.09, "lower_mark_eV": -5.1, "upper_mark_eV": -5.0}, "Au 5d": {"electrons_per_atom": 9.8, "centre_eV": -4.79, "lower_mark_eV": -4.8, "upper_mark_eV": -4.8}}, "states_at_the_fermi_level_per_eV_per_atom": 0.49, "mean_states_per_eV_per_atom_in_ranges_from_the_fermi_level": {"−1.5 to 0 eV": 0.42, "−0.3 to 0 eV": 0.64, "0 to 0.3 eV": 0.63, "0 to 1.5 eV": 1.2}, "shares_at_the_fermi_level_percent": {"Ba 5d": 65, "Pd 4d": 2, "the rest": 33}, "states_at_the_fermi_level_per_eV_per_atom_of_its_element": {"Ba 5d": 0.53, "Pd 4d": 0.044, "Ag 4d": 0.011, "Au 5d": 0.015}}, "structure": {"cell": {"a": 8.089, "c": 22.651}, "sites": [["Ba", "9b", 0.0028, 0.3525, 0], ["Ba", "9b", 0.0059, 0.642, 0.5016], ["Pd", "3a", 0, 0, 0.2496], ["Pd", "3a", 0, 0, 0.7473], ["Ag", "3a", 0, 0, 0.4279], ["Au", "3a", 0, 0, 0.9262]], "relaxed_in": "r²SCAN", "starting_structure": "a calculated one from the Alexandria database"}, "ground_state": {"method": "r²SCAN", "program": "our DFT code", "energy_above_hull_meV_per_atom": 48, "magnetic_order": "none"}, "notes_on_the_results": {"notes": ["Within 1.5 eV of the Fermi level the density of states, per eV and atom and averaged over about 0.1 eV, is highest (2.04) at +1.20 eV. Within 1.5 eV of the Fermi level it is lowest (0.016) at −1.10 eV."]}, "run_times": {"this_property": ["Our DFT code, r²SCAN single point with density of states, 2 runs (10 atoms, 6×6×6 k-mesh, 10×10×10 k-mesh for the density of states): 87 s to 1.9 min each on 16 vCPUs (AMD EPYC).", "Of these, the runs added for the analysis of the shells (methods run: r²SCAN) used 30 vCPU-minutes.", "Of these, the runs added for the analysis of the Fermi level (methods run: r²SCAN) used 23 vCPU-minutes.", "A calculation may also rest on runs that weren't added for it."]}}